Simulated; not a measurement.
{"material": "amorphous Hf oxynitride with 50% N", "nominal_atomic_percent": {"Hf": 38.46, "N": 30.77, "O": 30.77}, "how_its_cells_were_made": "The learned potential PET-MAD-S 1.6 cooled 6 melts of about 104 atoms (starting temperature 4400 to 4500 K) at 96 to 300 K/ps, with its pressure corrected to DFT's, to 45% of their starting temperature, and then to 300 K in a few ps. VASP, in r²SCAN+rVV10 without spin, then relaxed each glass's atoms and volume at 0 K. Springs kept the hot anions from pairing. So fast a quench leaves more disorder than a real glass has, and the composition may really crystallise or unmix.", "cell": "Number 1 of 6. One cell's values scatter about the glass's.", "atoms_in_the_cell": {"Hf": 40, "N": 32, "O": 32}, "structure": {"method": "A learned potential's quench, last relaxed in r²SCAN+rVV10 by our DFT code.", "cubic_cell_side_angstrom": 10.964, "positions_angstrom": {"Hf": [[7.09, 1.35, 1.7], [0.11, 9.67, 8.73], [5.08, 10.61, 8.19], [9.65, 6.68, 2.41], [10.89, 4.41, 5.82], [2.08, 0.79, 3.04], [0.87, 9.15, 1.24], [2.05, 6.61, 6.94], [4.74, 1.04, 4.77], [10.89, 6.25, 9.31], [5.37, 4.01, 6.18], [5.47, 7.59, 7.06], [6.97, 5.56, 1.18], [2.92, 8.47, 9.65], [1.38, 6.85, 3.97], [5.23, 6.4, 3.54], [8.16, 1.31, 5.51], [3.0, 6.14, 1.14], [8.16, 6.67, 5.18], [0.2, 1.18, 10.88], [2.7, 3.67, 4.33], [5.86, 2.69, 9.85], [10.15, 1.33, 3.14], [2.06, 3.47, 10.05], [2.76, 1.95, 7.51], [7.18, 3.8, 3.92], [0.48, 3.89, 1.76], [4.26, 5.26, 9.1], [2.58, 9.81, 6.12], [9.07, 3.63, 10.68], [3.85, 9.05, 2.69], [4.38, 3.35, 1.73], [3.28, 0.57, 10.82], [8.32, 8.81, 7.64], [7.42, 9.64, 3.15], [10.69, 1.6, 7.46], [8.24, 0.62, 9.33], [8.63, 8.88, 10.91], [7.3, 5.4, 8.57], [10.45, 9.35, 4.68]], "N": [[0.46, 4.53, 10.65], [4.11, 3.86, 10.66], [8.32, 2.19, 3.43], [8.93, 10.73, 4.33], [4.95, 5.8, 1.46], [4.77, 4.52, 4.14], [1.42, 8.11, 5.66], [7.5, 6.99, 7.23], [2.02, 2.06, 0.74], [7.09, 4.45, 10.45], [9.97, 5.76, 4.46], [3.97, 0.4, 6.68], [1.29, 1.8, 9.07], [3.36, 10.31, 4.23], [5.84, 3.98, 8.19], [3.69, 2.02, 3.31], [3.7, 8.71, 7.62], [9.51, 2.65, 6.13], [7.62, 1.95, 10.79], [3.25, 7.15, 3.2], [1.57, 10.08, 10.23], [0.35, 5.54, 7.49], [0.29, 8.41, 3.06], [2.75, 6.38, 9.95], [6.34, 2.33, 5.37], [9.63, 8.13, 9.09], [10.08, 2.35, 1.19], [7.98, 10.39, 1.41], [7.33, 5.82, 3.24], [9.39, 10.88, 7.59], [0.82, 2.67, 3.48], [1.81, 5.27, 5.26]], "O": [[9.91, 10.56, 10.34], [2.94, 10.53, 1.62], [5.98, 7.44, 5.13], [6.37, 9.52, 7.07], [2.61, 4.38, 2.22], [4.37, 9.91, 10.03], [9.4, 8.29, 6.04], [6.39, 3.4, 2.04], [1.21, 7.95, 8.53], [1.2, 2.64, 6.37], [9.22, 4.92, 1.38], [0.32, 0.08, 1.78], [2.94, 3.88, 8.23], [0.67, 5.93, 2.19], [6.14, 0.27, 3.43], [7.44, 9.7, 9.49], [7.23, 4.85, 5.76], [0.68, 0.06, 4.41], [7.91, 7.31, 0.91], [5.72, 8.52, 2.69], [9.22, 5.13, 9.18], [2.7, 8.2, 0.9], [4.14, 5.94, 6.95], [10.42, 7.9, 0.62], [5.08, 1.51, 0.77], [9.73, 2.15, 9.26], [3.74, 2.81, 5.88], [5.7, 6.7, 9.04], [8.67, 8.1, 3.62], [1.15, 10.79, 7.22], [4.11, 1.45, 9.15], [6.54, 1.14, 8.41]]}}, "density": {"method": "The volume that VASP's r²SCAN+rVV10 gave after the learned potential's quench.", "known_error": "It was 4% from the measured density (root mean square) in 45 oxide glasses and dense films.", "g_per_cm3": 10.2}, "thermal_conductivity": {"method": "Calculated by the harmonic theory of Allen and Feldman, in r²SCAN+rVV10 without spin, by our plane-wave PAW DFT code. That relaxed the cell's atoms again at its volume, to 0.003 eV/Å, and found its force constants by perturbation theory, at 500 eV and Γ. They were interpolated to 4×4×4 wavevectors, with the long-ranged forces of the Born charges. A mode's diffusivity sums its couplings to the others by the heat flux, and we gave that sum's delta function a Gaussian's standard deviation of 1.1 meV, which is four spacings of the lower half of the modes. The modes have Bose–Einstein statistics, and the structure is frozen at every temperature. Anharmonicity, the long free paths of sound waves, any electrons' heat and a film's interfaces are left out.", "known_error": "It usually reads low, and it failed its check on films. For about 55 bulk oxide glasses at room temperature, it gave a median 0.8 of the measured value, and 0.65 to 1.1 for eight in ten. About a quarter of those were measured as diffusivities, which we multiplied by our own heat capacities. For 19 oxide and nitride films the median was 0.8 too, but that range was 0.5 to 1.6, and it predicted the changes between one laboratory's films no better than assuming none. In–Zn and In–Ga–Zn oxides read 0.45 to 0.75, and no oxide of Hf or Zr could be checked. Other temperatures are nearly unchecked, and the cold values can be much lower still, as Si₃N₄'s was at 100 K.", "cautions": ["Some of these results are doubtful; see the notes after them."], "at_300_k_w_per_m_k": 0.833, "along_x_y_and_z_at_300_k_w_per_m_k": [0.837, 0.876, 0.786], "by_temperature_w_per_m_k": {"100 K": 0.418, "150 K": 0.567, "200 K": 0.683, "250 K": 0.77, "300 K": 0.833, "400 K": 0.913, "500 K": 0.957, "600 K": 0.984}, "notes_on_the_results": {"cautions": ["In this cell, the Bragg reflections are near or over our limit for a glass, so there may be some crystalline order."]}}, "dielectric_response": {"method": "Perturbation theory in r²SCAN+rVV10 by our DFT code, on a shifted 2×2×2 mesh, with the ions' part from the harmonic modes at Γ. One soft mode can dominate that part in a cell.", "known_error": "These weren't themselves checked against measurements. In 356 oxide cells both constants were a median 2% above those of a method in VASP, whose static constant erred by about 25% against measured oxides. That one was 1.6 to 1.8 times too high for five of nine films with much La or Zr, and only 0.4 to 0.6 of the four highest measured constants, those of Nb₂O₅, SrTa₂O₆, LaLuO₃ and a bismuth borate.", "electronic_dielectric_constant": 6.19, "static_dielectric_constant": 30.7, "mean_born_charges_e": {"Hf": 4.94, "N": -3.42, "O": -2.75}}, "notes_on_the_results": {"remarks": ["2 of the 6 melts showed Bragg peaks at first, and ended amorphous only when cooled again, faster."]}, "run_times": ["r²SCAN+rVV10 relaxation, perturbation theory with a field and Allen–Feldman sums in our DFT code (104 atoms): 1,136 s on 16 vCPUs (AMD EPYC)."]}